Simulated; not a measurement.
{"formula": "Cd3ZnS4", "space_group": "P-43m", "property": "point defect", "of": {"defect": "interstitial H"}, "method": {"name": "DD-RSH-CAM supercell at one k-point, with the atoms held where r²SCAN left them after a search in PBEsol, and corrected for its size", "program": "VASP 6.6.1, with our DFT code for the band gap and the permittivities, and pydefect 0.10.1 for the correction", "known_error": "Hydrogen's levels were 0.13 eV from measured ones on average in eight semiconductors."}, "notes": ["Charges from +1 to −1 were calculated, in a supercell of 48 atoms whose images lie 10.0 Å apart. There, at one mean-value k-point, away from Γ, VASP relaxed ten defect structures with PBEsol, and then, with r²SCAN, the best at each charge that the defect held. A relaxation stops, often at its first step in the second functional, once it is predicted to gain under 4 meV more in the first or 8 meV in the second, and that gain is counted. One that runs out of steps may have up to 50 meV left. The size correction (after Kumagai and Oba) uses a static permittivity of 9.1.", "Only its likeliest places were calculated, so a lower one may have been missed. Only the nearest neighbours are listed, so longer bonds may be left out.", "The remaining notes are on the crystal's structure and ground state.", "The gap in r²SCAN is typically 20 to 30% too narrow, by our tests."], "structure": {"cell": {"a": 5.753}, "sites": [["Cd", "3c", 0, 0.5, 0.5], ["Zn", "1a", 0, 0, 0], ["S", "4e", 0.2365, 0.2365, 0.2365]], "relaxed_in": "r²SCAN", "starting_structure": "a calculated one from the Materials Project"}, "values": {"host_band_gap_eV": 2.93, "stable_charges": [1, -1], "transition_levels": [{"charges": "+1/-1", "above_valence_band_eV": 2.58, "below_conduction_band_eV": 0.35}]}, "ground_state": {"method": "r²SCAN", "program": "our DFT code", "energy_above_hull_meV_per_atom": 13, "magnetic_order": "none"}, "notes_on_the_results": {"notes": ["VASP then ran DD-RSH-CAM on three of the defect's structures and on the perfect cell, with the atoms held. Those are the states that were stable in r²SCAN or might become so, and the hybrid hasn't tested any other charge. The valence-band top is the perfect cell's highest level, moved by r²SCAN's step from its k-point to the true top, and the gap of 2.9 eV is DD-RSH-CAM's by our DFT code. DD-RSH-CAM's share of exact exchange falls from 100% at short range to 18% at long range, which is the inverse of the crystal's electronic permittivity, and is half way between at 0.4 Å.", "As the Fermi level rises through the gap, the defect's charge goes from +1 to −1. (+1/−1) lies 2.58 eV above the valence-band top and 0.35 eV below the conduction-band bottom. It takes more than one electron at once (negative U), and there the charge 0 lies 0.32 eV higher by a hydrogen-like estimate.", "Counting from the valence-band top, the study from r²SCAN's energies, in HSE06's gap of 2.3 eV, has (+1/−1) at 2.08 eV. That puts (+1/−1) 0.26 eV below HSE06's conduction-band bottom.", "At a charge of +1, it has 1 S at 1.35 Å, and one Zn atom has moved 0.8 Å away from it. At a charge of −1, it has 3 Cd at 2.06 Å."]}, "run_times": {"this_property": ["Our DFT code, r²SCAN DFPT permittivity and Born charges with their ground state (8 atoms, 5×5×5 k-mesh, further k-points of its own for the field's response): 42 s on 4 vCPUs (AMD EPYC).", "Our DFT code, RPA@r²SCAN dielectric matrix at one q-point with its ground state (8 atoms, 4 k-points, 794 empty bands, 150 eV screening cutoff): 12 s on 16 vCPUs (AMD EPYC).", "Our DFT code, DD-RSH-CAM single point (8 atoms, 54 k-points): 22 s on 16 vCPUs (AMD EPYC).", "Our DFT code, r²SCAN single point (8 atoms, 54 k-points): 11 s on 4 vCPUs (Intel Xeon).", "Our DFT code, HSE06 single point (8 atoms, 54 k-points): 15 s on 16 vCPUs (AMD EPYC).", "Our DFT code, r²SCAN single point with band energies (8 atoms, 5×5×5 k-mesh, bands at 4 k-points): 6 s on 4 vCPUs (AMD EPYC).", "Our DFT code, r²SCAN DFPT Γ-point phonons, permittivity and Born charges with their ground state (8 atoms, 5×5×5 k-mesh, further k-points of its own for the field's response): 21 s on 16 vCPUs (AMD EPYC).", "pydefect, finite-size charge corrections, 16 runs: 2 to 3 s each on 4 vCPUs, summing to 36 s.", "Its runs, timed or not, include those on the perfect crystal, and the semilocal search for the defect's structures."]}}